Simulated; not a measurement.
{"formula": "Mg3Au2Ga", "space_group": "P4/mmm", "property": "orbital make-up of the electronic states", "method": {"name": "r²SCAN, with Löwdin's projections of the states", "program": "our DFT code", "known_error": "In our tests on 61 crystals, our DFT code and VASP agreed within 0.05 eV on a centre and 1 point on a share nine times in ten, but another choice of orbitals often changes a share by 10 to 60% of itself, and typically moves a centre by 0.1 eV, or by 0.3 for an early metal's d and 0.7 for a metal's p."}, "notes": ["Our DFT code projects the states on free atoms' orbitals, made orthogonal by Löwdin's method, and our own script averages over energy, so counts and shares are approximate.", "A shell's centre is the mean energy of the middle 80% of its filled states, over all its element's atoms, and its marks are the means around their 10% and 90% points. Its count includes its share of the bonds, so a formally empty shell has one too.", "Energies are from the Fermi level, and states are counted down to −12 eV, or −17 for Ga 4s and Ga 4p. A shell may have gaps between its marks, so its centre is a mean and needn't be a level. Weight in a distant band can pull a mark far out, and the centre too.", "Densities of states are of both spins, and are converged to about 5%, except beside narrow peaks and in dips. Those at the Fermi level are averaged over about 0.1 eV, so beside a steep edge they take in its tail.", "These states are calculated without spin–orbit coupling, which would split Au 5d."], "caution": "Some of these results are doubtful; see the notes after them.", "values": {"filled_shells": {"Au 5d": {"electrons_per_atom": 9.8, "centre_eV": -5.15, "lower_mark_eV": -6.1, "upper_mark_eV": -4.0}, "Ga 4s": {"electrons_per_atom": 1.6, "centre_eV": -6.04, "lower_mark_eV": -8.9, "upper_mark_eV": -1.7}, "Ga 4p": {"electrons_per_atom": 2.9, "centre_eV": -2.99, "lower_mark_eV": -7.0, "upper_mark_eV": -0.6}}, "states_at_the_fermi_level_per_eV_per_atom": 0.26, "mean_states_per_eV_per_atom_in_ranges_from_the_fermi_level": {"−1.5 to 0 eV": 0.29, "−0.3 to 0 eV": 0.28, "0 to 0.3 eV": 0.26, "0 to 1.5 eV": 0.29}, "shares_at_the_fermi_level_percent": {"Ga 4p": 26, "Au 5d": 6, "Ga 4s": 6, "the rest": 63}, "states_at_the_fermi_level_per_eV_per_atom_of_its_element": {"Au 5d": 0.047, "Ga 4s": 0.09, "Ga 4p": 0.41}}, "structure": {"cell": {"a": 3.28, "c": 9.962}, "sites": [["Mg", "1a", 0, 0, 0], ["Mg", "2g", 0, 0, 0.3241], ["Au", "2h", 0.5, 0.5, 0.1654], ["Ga", "1d", 0.5, 0.5, 0.5]], "relaxed_in": "r²SCAN", "starting_structure": "a calculated one from the Alexandria database"}, "ground_state": {"method": "r²SCAN", "program": "our DFT code", "energy_above_hull_meV_per_atom": 29, "magnetic_order": "none"}, "notes_on_the_results": {"notes": ["Within 1.5 eV of the Fermi level the density of states, per eV and atom and averaged over about 0.1 eV, is highest (0.32) at +1.35 eV. Within 1.5 eV of the Fermi level it is lowest (0.24) at +0.05 eV.", "The rest of the states lies in shells that aren't named, such as most elements' outer s, or in no orbital, as between the atoms. At the Fermi level it is so large that the named shells are a poor description. Most metals' empty p shells aren't projected on, so their neighbours' counts and shares take in part of that weight."]}, "run_times": {"this_property": ["Our DFT code, r²SCAN single point with density of states (6 atoms, 484 k-points, 2,800-point k-mesh for the density of states): 30 s on 4 vCPUs (AMD EPYC)."]}}